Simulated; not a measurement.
{"material": "amorphous B₁O₀.₉₁N₀.₃₉ on 4H-SiC", "family": "amorphous insulators on GaN and silicon carbide", "design": {"channel": "4H-SiC", "host": "B", "guest": null, "share": 0.4, "nitrogen": 0.3}, "what": "one cell of amorphous B₁O₀.₉₁N₀.₃₉", "formula": "B59N23O54", "method": "Quenched from the melt with the learned potential PET-MAD, which also gave the vibrations, and relaxed with its cell in r²SCAN (our DFT code). The gap with vibrations is from one snapshot, so its difference from the gap at rest is noisy. A gap is at Γ. It passes over one filled level for every 20 anions, and up to as many empty ones that are spread over fewer than ten atoms. The optical permittivity is from r²SCAN in VASP.", "check_against_measurements": {"summary": "Barriers for holes were compared with 18 photoemission values from three groups, mostly of simple oxides on GaN. A change of insulator within one group's values was 0.63 eV off, against 1.03 eV for predicting no change, but among the metal oxides alone it was hardly better than predicting no change. Barriers for electrons failed the same check (1.6 eV off, no better than no change), and oxynitrides, the interface's own dipole and the other properties are unchecked.", "properties": {"barrier for holes": {"bar": "missed, with an error in a change of 0.63 eV, where 0.5 was allowed and predicting no change gives 1.03", "least_change_taken_as_resolved": "0.65 eV"}}, "failed": {"barrier for electrons": "an error in a change of 1.63 eV, against a bar of 0.50 and 1.60 for predicting no change"}}, "known_limit": "Against 12 measured cases on GaN and SiC, ten of this method's conduction edges were within about 0.8 eV, as often high as low. MgO's was about 3 eV too low, and that of an oxide of Al and Ti 1.5 eV too high. So a change in the barrier for electrons between insulators was no better than predicting none.", "caveats": ["By our own rule, a cell is partly crystallised if its cations' strongest Bragg peak is over half a perfect crystal's. Glassy ones have 0.15 to 0.4 of it, and some lie between.", "The hybrid's gaps of these glasses can miss those of real films by about 2 eV either way. Silica's is 9.9 eV against a measured 8.9 (Afanas'ev and Stesmans, 2000), and MgO's barriers on GaN are 2.3 eV for holes and 0.1 for electrons, against a measured 1.2 and 2.8 (Supardan and colleagues, 2019)."], "quench_ps": 14.7, "partly_crystallised": false, "density_g_cm3": 1.699, "optical_permittivity_zz": 2.323, "gap_ev": {"r2scan": 4.9, "hse06": 5.83, "dielectric_dependent_pbe0": 8.235, "dielectric_dependent_pbe0_with_vibrations": 7.824}, "cations": {"B": {"anions_around": 2.983, "median_bond_angstrom": 1.381}}, "largest_force_left_ev_angstrom": 0.043, "structure_from_learned_potential": {"lattice_angstrom": [[12.153, 0.0, 0.0], [0.0, 12.153, 0.0], [0.0, 0.0, 12.153]], "sites_fractional": [["O", 0.8778, 0.236, 0.682], ["O", 0.0128, 0.9928, 0.4035], ["B", 0.5136, 0.0514, 0.5189], ["O", 0.7084, 0.2515, 0.5948], ["N", 0.1704, 0.231, 0.514], ["B", 0.9023, 0.8285, 0.962], ["O", 0.5342, 0.6233, 0.7996], ["B", 0.0454, 0.2607, 0.1744], ["B", 0.6827, 0.4009, 0.8332], ["O", 0.1264, 0.3329, 0.1505], ["N", 0.1509, 0.6642, 0.527], ["B", 0.052, 0.6142, 0.754], ["B", 0.0249, 0.9822, 0.7376], ["B", 0.6615, 0.9821, 0.9065], ["N", 0.983, 0.6413, 0.3989], ["N", 0.5102, 0.2803, 0.6012], ["B", 0.8656, 0.54, 0.6756], ["B", 0.627, 0.9026, 0.4425], ["N", 0.2617, 0.8278, 0.6012], ["B", 0.131, 0.4317, 0.4256], ["N", 0.3278, 0.7213, 0.4318], ["O", 0.5916, 0.3694, 0.8913], ["B", 0.5112, 0.386, 0.6258], ["N", 0.0693, 0.0369, 0.8362], ["B", 0.8049, 0.269, 0.9212], ["N", 0.2725, 0.3165, 0.0088], ["O", 0.7345, 0.957, 0.824], ["N", 0.3089, 0.235, 0.6677], ["O", 0.299, 0.4115, 0.1873], ["B", 0.3254, 0.5822, 0.9385], ["O", 0.8637, 0.7426, 0.8952], ["O", 0.0358, 0.4482, 0.3697], ["O", 0.7023, 0.6077, 0.4321], ["B", 0.3458, 0.6053, 0.4104], ["O", 0.5932, 0.1301, 0.4957], ["O", 0.891, 0.9133, 0.5334], ["B", 0.577, 0.541, 0.7414], ["B", 0.1461, 0.1246, 0.8029], ["B", 0.6059, 0.2197, 0.5605], ["B", 0.058, 0.7047, 0.4669], ["O", 0.5537, 0.9871, 0.878], ["B", 0.1049, 0.0994, 0.0921], ["O", 0.4112, 0.7289, 0.6947], ["B", 0.8474, 0.3377, 0.7263], ["B", 0.0767, 0.2026, 0.4665], ["O", 0.3592, 0.668, 0.872], ["B", 0.0137, 0.0022, 0.9344], ["B", 0.9459, 0.0784, 0.3789], ["B", 0.9568, 0.5235, 0.4023], ["O", 0.4166, 0.9202, 0.6976], ["B", 0.671, 0.9591, 0.124], ["N", 0.9066, 0.98, 0.7207], ["B", 0.4972, 0.8683, 0.2124], ["B", 0.346, 0.3699, 0.9295], ["B", 0.7634, 0.0017, 0.3099], ["O", 0.311, 0.5509, 0.3182], ["B", 0.9827, 0.9049, 0.4681], ["O", 0.9377, 0.2949, 0.1795], ["O", 0.2007, 0.1352, 0.0507], ["O", 0.8885, 0.6842, 0.2164], ["O", 0.8106, 0.1551, 0.1147], ["O", 0.0466, 0.8158, 0.4641], ["O", 0.363, 0.2535, 0.4695], ["O", 0.2241, 0.8384, 0.3112], ["O", 0.3675, 0.4806, 0.9254], ["N", 0.0592, 0.7033, 0.8323], ["B", 0.8614, 0.2562, 0.1071], ["B", 0.1807, 0.8642, 0.6822], ["B", 0.2141, 0.7103, 0.0441], ["B", 0.2037, 0.208, 0.6321], ["O", 0.9388, 0.8087, 0.0641], ["O", 0.176, 0.7875, 0.9728], ["B", 0.3675, 0.8286, 0.6626], ["B", 0.5169, 0.2829, 0.8779], ["O", 0.3975, 0.5406, 0.4901], ["O", 0.0387, 0.0248, 0.0416], ["O", 0.1261, 0.1531, 0.6927], ["O", 0.0915, 0.9296, 0.6607], ["N", 0.2324, 0.1803, 0.8574], ["B", 0.5026, 0.0866, 0.8557], ["B", 0.9572, 0.7566, 0.1579], ["O", 0.8565, 0.4896, 0.4346], ["N", 0.4248, 0.8315, 0.2784], ["O", 0.2029, 0.8377, 0.7902], ["O", 0.1331, 0.5608, 0.6991], ["B", 0.8473, 0.9602, 0.8198], ["B", 0.7696, 0.1054, 0.0215], ["B", 0.9387, 0.6894, 0.8328], ["B", 0.7991, 0.1879, 0.6185], ["O", 0.0638, 0.1487, 0.1863], ["N", 0.4205, 0.0866, 0.5811], ["O", 0.5441, 0.6636, 0.5309], ["B", 0.262, 0.2878, 0.4479], ["B", 0.282, 0.4436, 0.2933], ["O", 0.8399, 0.3197, 0.0157], ["O", 0.8486, 0.0744, 0.3299], ["B", 0.6332, 0.6902, 0.4689], ["O", 0.7902, 0.1572, 0.9212], ["B", 0.7873, 0.5632, 0.488], ["N", 0.2251, 0.3753, 0.3763], ["O", 0.558, 0.1789, 0.895], ["B", 0.2334, 0.3523, 0.1166], ["B", 0.9735, 0.6936, 0.2942], ["O", 0.226, 0.7373, 0.1507], ["O", 0.1362, 0.4624, 0.5352], ["N", 0.7835, 0.3391, 0.8272], ["N", 0.9319, 0.6019, 0.751], ["O", 0.5695, 0.9048, 0.1408], ["B", 0.4102, 0.0333, 0.6873], ["N", 0.7, 0.0087, 0.02], ["B", 0.2349, 0.2082, 0.9709], ["O", 0.8084, 0.0833, 0.5776], ["B", 0.142, 0.561, 0.5862], ["B", 0.2476, 0.7413, 0.5218], ["N", 0.5183, 0.496, 0.6423], ["N", 0.0473, 0.7679, 0.2351], ["B", 0.3942, 0.2109, 0.5806], ["B", 0.1472, 0.7755, 0.8649], ["O", 0.6963, 0.9747, 0.3922], ["N", 0.4038, 0.2998, 0.8515], ["O", 0.6748, 0.4943, 0.7698], ["O", 0.2465, 0.6059, 0.0142], ["O", 0.987, 0.1832, 0.4154], ["O", 0.7464, 0.9653, 0.2057], ["O", 0.6567, 0.7944, 0.4388], ["O", 0.8053, 0.593, 0.5952], ["N", 0.4103, 0.099, 0.7861], ["B", 0.4846, 0.5717, 0.5522], ["B", 0.866, 0.9927, 0.6095], ["O", 0.8754, 0.4279, 0.6682], ["B", 0.4338, 0.6753, 0.7893], ["B", 0.165, 0.7859, 0.2315], ["B", 0.34, 0.2071, 0.7893], ["N", 0.9137, 0.9358, 0.9168], ["B", 0.3297, 0.8005, 0.3383], ["O", 0.5367, 0.9423, 0.4955]]}, "structure_after_r2scan": {"lattice_angstrom": [[12.008, -0.349, 0.187], [-0.349, 11.946, -0.104], [0.187, -0.104, 12.438]], "sites_fractional": [["O", 0.8791, 0.2274, 0.682], ["O", 0.0006, 0.9896, 0.3971], ["B", 0.5048, 0.0466, 0.5198], ["O", 0.7083, 0.2368, 0.6047], ["N", 0.1648, 0.2262, 0.5278], ["B", 0.8972, 0.8123, 0.9618], ["O", 0.5527, 0.6357, 0.7913], ["B", 0.0332, 0.2869, 0.1637], ["B", 0.6921, 0.412, 0.8238], ["O", 0.1257, 0.3532, 0.143], ["N", 0.1458, 0.6638, 0.5225], ["B", 0.0507, 0.6061, 0.7527], ["B", 0.0242, 0.9672, 0.7464], ["B", 0.6536, 0.9866, 0.9082], ["N", 0.9895, 0.6423, 0.3858], ["N", 0.5136, 0.2794, 0.6002], ["B", 0.8658, 0.534, 0.6652], ["B", 0.614, 0.9042, 0.4341], ["N", 0.2668, 0.8189, 0.6109], ["B", 0.1266, 0.4257, 0.424], ["N", 0.3337, 0.7167, 0.4391], ["O", 0.5985, 0.3837, 0.8848], ["B", 0.5148, 0.3866, 0.6266], ["N", 0.0657, 0.0259, 0.8445], ["B", 0.8045, 0.2825, 0.9126], ["N", 0.2784, 0.3245, 0.0093], ["O", 0.7255, 0.9503, 0.8288], ["N", 0.3082, 0.2352, 0.6728], ["O", 0.3075, 0.4006, 0.1962], ["B", 0.3449, 0.5913, 0.9423], ["O", 0.8577, 0.7229, 0.8965], ["O", 0.0397, 0.4466, 0.3615], ["O", 0.7153, 0.6182, 0.4312], ["B", 0.3526, 0.5999, 0.4205], ["O", 0.5887, 0.1273, 0.4927], ["O", 0.8974, 0.9052, 0.5423], ["B", 0.589, 0.5485, 0.735], ["B", 0.1428, 0.1192, 0.8113], ["B", 0.6059, 0.2143, 0.5624], ["B", 0.0623, 0.7058, 0.4574], ["O", 0.5455, 0.9935, 0.8812], ["B", 0.0826, 0.1137, 0.0899], ["O", 0.4176, 0.7251, 0.6958], ["B", 0.8494, 0.3341, 0.7163], ["B", 0.0675, 0.1989, 0.4843], ["O", 0.3824, 0.68, 0.8786], ["B", 0.0017, 0.996, 0.9397], ["B", 0.9335, 0.0755, 0.387], ["B", 0.96, 0.5219, 0.3903], ["O", 0.425, 0.9199, 0.7009], ["B", 0.6726, 0.967, 0.1176], ["N", 0.9048, 0.9662, 0.7288], ["B", 0.5036, 0.8625, 0.2134], ["B", 0.3551, 0.3774, 0.9296], ["B", 0.7497, 0.006, 0.2986], ["O", 0.3259, 0.5414, 0.3278], ["B", 0.9827, 0.9021, 0.4674], ["O", 0.9299, 0.3311, 0.1621], ["O", 0.1858, 0.1461, 0.0532], ["O", 0.8867, 0.6911, 0.2178], ["O", 0.7998, 0.1799, 0.1068], ["O", 0.0516, 0.8188, 0.4602], ["O", 0.3595, 0.2516, 0.4768], ["O", 0.2299, 0.8229, 0.3189], ["O", 0.3866, 0.4899, 0.9265], ["N", 0.0581, 0.6838, 0.8428], ["B", 0.8513, 0.2849, 0.095], ["B", 0.1832, 0.8518, 0.6916], ["B", 0.2251, 0.7135, 0.0448], ["B", 0.2003, 0.204, 0.6419], ["O", 0.9468, 0.7926, 0.0551], ["O", 0.1785, 0.7808, 0.975], ["B", 0.3743, 0.8243, 0.6667], ["B", 0.5214, 0.2929, 0.8708], ["O", 0.3965, 0.5383, 0.5022], ["O", 0.0173, 0.0306, 0.0437], ["O", 0.1217, 0.1452, 0.7039], ["O", 0.093, 0.913, 0.6734], ["N", 0.23, 0.1824, 0.8623], ["B", 0.4997, 0.0917, 0.8529], ["B", 0.9625, 0.7571, 0.1531], ["O", 0.8568, 0.4872, 0.4256], ["N", 0.4335, 0.8215, 0.2832], ["O", 0.205, 0.8249, 0.7953], ["O", 0.1328, 0.5622, 0.6912], ["B", 0.8398, 0.9481, 0.8259], ["B", 0.7666, 0.121, 0.0157], ["B", 0.9355, 0.6713, 0.8365], ["B", 0.7956, 0.1719, 0.6274], ["O", 0.0351, 0.1719, 0.175], ["N", 0.4135, 0.0834, 0.5846], ["O", 0.5531, 0.6645, 0.5304], ["B", 0.258, 0.2836, 0.4576], ["B", 0.2884, 0.4337, 0.3007], ["O", 0.8294, 0.3432, 0.0043], ["O", 0.8346, 0.0726, 0.343], ["B", 0.6444, 0.6971, 0.4698], ["O", 0.7969, 0.1674, 0.9162], ["B", 0.7951, 0.5658, 0.4815], ["N", 0.2228, 0.366, 0.3832], ["O", 0.561, 0.1887, 0.8843], ["B", 0.2384, 0.3592, 0.1168], ["B", 0.9752, 0.7002, 0.2886], ["O", 0.2396, 0.7491, 0.147], ["O", 0.1209, 0.4583, 0.531], ["N", 0.7886, 0.3464, 0.8173], ["N", 0.9294, 0.5915, 0.7471], ["O", 0.5737, 0.9024, 0.1386], ["B", 0.4084, 0.0329, 0.6902], ["N", 0.6948, 0.0203, 0.0165], ["B", 0.2316, 0.2148, 0.9727], ["O", 0.7984, 0.0623, 0.5945], ["B", 0.1336, 0.5599, 0.5805], ["B", 0.2498, 0.7386, 0.5266], ["N", 0.5236, 0.4992, 0.6435], ["N", 0.0539, 0.7736, 0.227], ["B", 0.3909, 0.2095, 0.5836], ["B", 0.1476, 0.7627, 0.8714], ["O", 0.6575, 0.975, 0.3571], ["N", 0.4074, 0.3062, 0.8491], ["O", 0.6873, 0.5026, 0.7577], ["O", 0.2635, 0.61, 0.0175], ["O", 0.976, 0.1796, 0.4349], ["O", 0.7541, 0.9814, 0.1917], ["O", 0.6652, 0.8052, 0.4418], ["O", 0.8158, 0.5923, 0.5868], ["N", 0.407, 0.1012, 0.7863], ["B", 0.4884, 0.5724, 0.5571], ["B", 0.865, 0.9781, 0.6216], ["O", 0.8737, 0.4204, 0.6491], ["B", 0.4502, 0.6823, 0.789], ["B", 0.1742, 0.7867, 0.2296], ["B", 0.3395, 0.2092, 0.7913], ["N", 0.9012, 0.9224, 0.9209], ["B", 0.336, 0.79, 0.3439], ["O", 0.5258, 0.936, 0.4967]]}, "run_times": ["r²SCAN and HSE06 on the channel's crystal in our DFT code (8 atoms): 8 s on 16 vCPUs (Intel Xeon).", "melt, quench and vibrations of the glass with PET-MAD, 6 runs (136 atoms): 3,403 to 3,578 s each on 4 vCPUs (AMD EPYC).", "r²SCAN relaxation of the glass in our DFT code, 6 runs (136 atoms): 225 to 454 s each on 16 vCPUs (AMD EPYC).", "levels of the glass in our DFT code, once with HSE06 and twice with dielectric-dependent PBE0, 6 runs (136 atoms): 219 to 426 s each on 16 vCPUs (AMD EPYC, Intel Xeon).", "melt and quench of the insulator on the channel with PET-MAD, 10 runs (312 atoms): 802 to 2,754 s each on 16 vCPUs (AMD EPYC, Intel Xeon).", "r²SCAN relaxation of the stack in our DFT code, 10 runs (408 atoms): 180 to 572 s each on 16 vCPUs (Intel Xeon)."]}